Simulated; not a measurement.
{"formula": "CoPd8", "space_group": "I4/mmm", "property": "surface energy and work function", "of": {"face": "(1 0 0)", "termination": "half a plane of CoPd2, with 3 Pd at 1.37 Å beneath it as cut"}, "method": {"name": "r²SCAN on a slab", "program": "dft", "known_error": "In our r²SCAN tests on four faces of Fe and Ni, work functions were 0.25 to 1.0 eV too low, and Fe's mean surface energy matched measurement; other magnets' are untested."}, "notes": ["The slab was started in the crystal's magnetic order, and no other was tried at the face.", "The surface stress is rough: in our test on one face of a metal, it went from 0.8 to 1.9 N/m with the mesh and the thickness.", "The moments are sizes, for each element's outermost atoms, however deep those lie. Each is within a sphere whose radius is about 0.4 of its atom's shortest bond, so a change in that bond at the face changes the value by that alone.", "The cut leaves half of one plane on each side, and a face that ends in a whole plane can have very different values.", "The cut breaks 40.7 Pd–Pd (2.69 to 2.81 Å) and 15.7 Co–Pd (2.72 Å) bonds per nm², for the two new faces together.", "The slab is bare and stoichiometric. A learned potential (PET-OMat) chose its cut and starting positions, from which r²SCAN relaxed it. A reconstruction may have been missed, and no other thickness was tried.", "The remaining notes are on the crystal's structure and ground state.", "r²SCAN can give a metal moments that are too large, or that the real one lacks, and can choose the wrong order."], "structure": {"cell": {"a": 8.248, "c": 3.873}, "sites": [["Co", "2a", 0, 0, 0], ["Pd", "8h", 0.3368, 0.3368, 0], ["Pd", "8i", 0.3296, 0, 0]], "relaxed_in": "r²SCAN", "starting_structure": "a calculated one from the Open Quantum Materials Database", "slab": {"atoms": 54, "thickness_A": 12.4, "surface_cell": {"a": 7.75, "b": 8.25, "gamma": 90.0}}}, "values": {"surface_energy_J_per_m2": 1.85, "work_function_eV": 4.77, "tensile_surface_stress_averaged_over_directions_N_per_m": 1.8, "outer_atoms_move_out_from_slab_middle_A": {"Co": -0.35, "Pd": -0.11}, "moment_within_spheres_of_topmost_atoms_μB": {"Co": 2.41, "Pd": 0.31}, "their_moment_within_spheres_in_the_crystal_μB": {"Co": 2.36, "Pd": 0.32}}, "ground_state": {"method": "r²SCAN", "program": "dft", "energy_above_hull_meV_per_atom": 0, "magnetic_order": "ferromagnetic"}, "notes_on_the_results": {"notes": ["Another cut of this face gives 1.84 J/m²."]}, "run_times": {"this_property": ["The learned potential PET-OMat, first guess at the structure, which DFT may not use (9 atoms): 9 s on 4 vCPUs (AMD EPYC).", "The learned potential PET-OMat, screening and relaxations of candidate slabs, 3 runs (at most 96 atoms): from 58 s (1 face) to 2.4 min (12 faces) on 16 vCPUs (AMD EPYC), summing to 4.3 min.", "r²SCAN relaxation in a fixed cell, 3 runs (spin-polarised, cell with vacuum, 4 steps): from 68 s (27 atoms, 50 k-points) to 4.1 min (54 atoms, 25 k-points) on 16 vCPUs (AMD EPYC), summing to 7.1 min.", "r²SCAN relaxation in a fixed cell (18 atoms, 60 k-points, spin-polarised, cell with vacuum, 6 steps): 8.4 min on 4 vCPUs (AMD EPYC 7R43).", "r²SCAN single point, 4 runs (spin-polarised): from 1.8 min (27 atoms, 98 k-points, cell with vacuum) to 3.8 min (54 atoms, 49 k-points, cell with vacuum) on 16 vCPUs (AMD EPYC), summing to 10 min.", "r²SCAN single point, 4 runs (spin-polarised): from 2.8 min (18 atoms, 196 k-points, cell with vacuum) to 9.5 min (9 atoms, 1,568 k-points) on 4 vCPUs (Intel Xeon), summing to 28 min.", "Together these used 8.2 vCPU-hours.", "These runs were for 4 cuts of its faces together."]}}